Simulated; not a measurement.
{"formula": "ZnSb2O4", "space_group": "P4_2/mbc", "property": "point defect", "of": {"defect": "interstitial Zn"}, "method": {"name": "r²SCAN supercell at one k-point, searched from several starting structures in PBEsol, relaxed in VASP, given its energies by single points in our DFT code, corrected for its size, and set against HSE06's band edges", "program": "VASP 6.6.1 for the supercells' structures, with our DFT code for their energies, our DFT code for the band edges and the permittivity, and pydefect 0.10.1 for the correction", "known_error": "This sort of defect wasn't checked systematically, but donors' levels deeper than 0.1 eV were 0.4 eV from measured ones on average, and anion vacancies' 0.6 eV; formation energies were 0.5 eV off for Schottky and Frenkel pairs, nearly all in halides, and a like calculation of neutral oxygen vacancies was 0.8 eV off. All those tests but the oxygen vacancies' had VASP's energies for the supercells, and not our DFT code's. The cells weren't relaxed again in our DFT code, which would usually change the energies only slightly. A capture's relaxation and emission peak are more sensitive to that."}, "notes": ["Charges from +2 to 0 were calculated, in a supercell of 56 atoms whose images lie 10.4 Å apart. There, at one mean-value k-point, away from Γ, VASP relaxed seven defect structures with PBEsol, and then, with r²SCAN, the best at each charge that the defect held. A relaxation stops, often at its first step in the second functional, once it is predicted to gain under 4 meV more in the first or 8 meV in the second, and that gain is counted. One that runs out of steps may have up to 50 meV left. The size correction (after Kumagai and Oba) uses a static permittivity of 10.3 to 11.8 by axis.", "The remaining notes are on the crystal's structure and ground state.", "The gap in r²SCAN is typically 20 to 30% too narrow, by our tests."], "caution": "Some of these results are doubtful; see the notes after them.", "values": {"host_band_gap_eV": 3.63, "stable_charges": [2, 0], "further_charges_may_be_stable": true, "transition_levels": [{"charges": "+2/0", "above_valence_band_eV": 2.05, "below_conduction_band_eV": 1.57}], "formation_energy_with_fermi_level_at_valence_band_top_eV": {"+2": -0.86, "+1": 1.34, "0": 3.25}, "formation_energy_with_fermi_level_in_mid_gap_eV": 2.77, "growth_for_these_energies": {"favours_the_defect": "most", "chemical_potentials_from_elements_at_0_K_eV": {"Zn": -0.91}, "in_equilibrium_with": ["elemental Sb", "solid ZnO from the Materials Project"]}, "opposite_growth": {"chemical_potentials_from_elements_at_0_K_eV": {"Zn": -1.29}, "in_equilibrium_with": ["solid Sb₂O₃ from the Materials Project", "solid ZnSb₂O₆ from the Materials Project"], "adds_to_formation_energy_eV": 0.38}, "capture_of_a_carrier": {"charge_before": 0, "captures": "hole", "zero_phonon_line_eV": 1.91, "relaxation_energy_eV": 0.64, "mean_phonon_energy_meV": null, "huang_rhys_factor": null, "classical_barrier_to_nonradiative_capture_eV": null, "emission_peak_if_radiative_eV": 1.26, "emission_width_at_300_K_eV": 0.46}}, "structure": {"cell": {"a": 8.559, "c": 5.949}, "sites": [["Zn", "4d", 0, 0.5, 0.25], ["Sb", "8h", 0.1633, 0.1782, 0], ["O", "8g", 0.1806, 0.6806, 0.25], ["O", "8h", 0.138, 0.4043, 0]], "relaxed_in": "r²SCAN", "starting_structure": "a measured one from the Crystallography Open Database"}, "ground_state": {"method": "r²SCAN", "program": "our DFT code", "energy_above_hull_meV_per_atom": 0, "magnetic_order": "none"}, "notes_on_the_results": {"notes": ["Aligned by the mean electrostatic potential, HSE06's valence-band top lies 0.43 eV below r²SCAN's, and its conduction-band bottom 0.18 eV above r²SCAN's, whose gap is 3.02 eV with the supercell's settings. These values leave out spin–orbit coupling, which hardly changes the ground state's gap. Unless it is said below, a deep level stays put while those edges move, so its depth changes by that edge's shift.", "The formation energies and levels are from single points in our DFT code with r²SCAN, at the same k-point, on the structures that VASP relaxed: the perfect cell's and the defect's at charges of +2, +1 and 0. The elements' energies are our DFT code's too, as the chemical potentials are. The structures, the spins, the orbitals that decide which states count and the relaxation that follows a capture are VASP's. So are r²SCAN's own gap and band edges above, and the energy by which the perfect crystal traps a carrier, which therefore compares only roughly with the energies here.", "The level (+2/0) takes more than one electron at once (negative U), and there the charge +1 lies 0.15 eV higher.", "At a charge of +2, it has 3 O at 2.06 to 2.12 Å. At a charge of 0, it has 4 Sb at 2.73 Å and 4 O at 3.11 to 3.14 Å.", "From its element at 0 K, whatever else that would form, it costs 0.91 eV less.", "At a charge of 0 the defect can capture a hole from the valence-band top, which frees 1.91 eV. The atoms then rearrange, by 40.7 amu^½ Å in mass-weighted distance, and give 0.64 eV to phonons, so the emission peaks at 1.26 eV. Of that relaxation, 0.24 eV is the correction for the cell's size, mostly for the ions' polarisation beyond it. The motion and its forces are only those within the cell. An atom moves by 1.5 Å or more, so that distance is too long if a like site lies nearer. By the forces that set off that motion, the phonons' mean energy is 34 meV, and so the Huang–Rhys factor is 19. That makes the band 0.35 eV wide at half its height in the cold, and 0.46 eV at 300 K. The two states' parabolas cross 0.62 eV up, which is the classical barrier to capture without light. Any error in HSE06's gap passes into these energies. This capture is at the level (+1/0), 1.91 eV above the valence-band top and 1.72 eV below the conduction-band bottom. That isn't among the levels above, since the state at a charge of +1 misses being stable by 0.15 eV where it comes nearest. In that state, with one unpaired electron, it has 3 O at 2.05 to 2.28 Å. One pair of parabolas doesn't describe so long a move, so the phonons' energy, the Huang–Rhys factor and the barrier can't be trusted. The hole is taken from its band's edge, though by this method it first traps itself in this crystal, by 0.32 eV, which would lower the zero-phonon line by as much. In our tests in GaN, this method's emission peaks were 0.15 to 0.9 eV too low.", "No run was made at a negative charge, since the search stops where PBEsol shows no level of the defect's own for more electrons, so such a state isn't ruled out.", "O₂ is taken as no richer than at 1000 K and 1 bar, and all else is at 0 K. With the Fermi level less than 0.43 eV above the valence-band top its energy is below zero, so it would form until it had pushed the Fermi level back.", "Each charge's spin was chosen at a k-point that splits degenerate levels, and in PBEsol unless another came close there, so a higher one may be the true one. Only its likeliest places were calculated, so a lower one may have been missed. Only the nearest neighbours are listed, so longer bonds may be left out. HSE06 often makes so wide a gap too narrow, by a few tenths of an eV or, in the widest, by over 2 eV, so levels may lie further from one edge or both than is given, and one just inside the true gap may be missed. The edges' error also passes into the formation energies of charged states, and of those with a shallow or localised carrier.", "The remaining notes are on the crystal's structure and ground state.", "Learned potentials relaxed some other structures of this formula and put them higher, and DFT didn't calculate them, so one may still be lower."]}, "run_times": {"this_property": ["Our DFT code, r²SCAN single point (28 atoms, 24 k-points): 15 s on 4 vCPUs (AMD EPYC).", "Our DFT code, HSE06 single point with band energies (28 atoms, 16 k-points, bands at 2 k-points): 1.8 min on 16 vCPUs (AMD EPYC).", "Our DFT code, r²SCAN single point with band energies (28 atoms, 54 k-points, bands at 4 k-points): 21 s on 4 vCPUs (AMD EPYC).", "Our DFT code, r²SCAN DFPT Γ-point phonons, permittivity and Born charges with their ground state (28 atoms, 24 k-points, further k-points of its own for the field's response): 74 s on 16 vCPUs (AMD EPYC).", "pydefect, finite-size charge corrections, 9 runs: 2 to 3 s each on 4 vCPUs (AMD EPYC), summing to 21 s.", "Our DFT code, r²SCAN single point, 4 runs (1 k-point): from 16 s (56 atoms) to 1.9 min (57 atoms, spin-polarised, charged cell) on 4 vCPUs (Intel Xeon), summing to 3.7 min.", "Its runs, timed or not, include those on the perfect crystal, and any on an element, but not those behind its hull of competing phases."]}}